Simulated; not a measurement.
{"formula": "Ba6BiS2I3", "space_group": "C2/m", "property": "orbital make-up of the electronic states", "method": {"name": "r²SCAN+rVV10, with Löwdin's projections of the states", "program": "our DFT code", "known_error": "In our tests on 61 crystals, our DFT code and VASP agreed within 0.05 eV on a centre and 1 point on a share nine times in ten, but another choice of orbitals often changes a share by 10 to 60% of itself, and typically moves a centre by 0.1 eV, or by 0.3 for an early metal's d and 0.7 for a metal's p."}, "notes": ["Our DFT code projects the states on free atoms' orbitals, made orthogonal by Löwdin's method, and our own script averages over energy, so counts and shares are approximate.", "A shell's centre is the mean energy of the middle 80% of its filled states, over all its element's atoms, and its marks are the means around their 10% and 90% points. Its count includes its share of the bonds, so a formally empty shell has one too.", "Energies are from the Fermi level, and states are counted down to −17 eV. A shell may have gaps between its marks, so its centre is a mean and needn't be a level. Weight in a distant band can pull a mark far out, and the centre too.", "Densities of states are of both spins, and are converged to about 5%, except beside narrow peaks and in dips. Those at the Fermi level are averaged over about 0.1 eV, so beside a steep edge they take in its tail.", "The rest of the states lies in shells that aren't named, such as most elements' outer s, or in no orbital, as between the atoms. Most metals' empty p shells aren't projected on, so their neighbours' counts and shares take in part of that weight.", "The empty d shell of Ba is projected on for the shares, and not for the counts.", "The d shell of Ba is wide enough to take in part of the neighbours' states, so its weight at the Fermi level can be too high.", "These states are calculated without spin–orbit coupling, which would split Ba 5p, Bi 6p and I 5p."], "values": {"filled_shells": {"Ba 5p": {"electrons_per_atom": 6.0, "centre_eV": -14.91, "lower_mark_eV": -15.5, "upper_mark_eV": -14.3}, "Bi 6s": {"electrons_per_atom": 1.8, "centre_eV": -10.57, "lower_mark_eV": -11.8, "upper_mark_eV": -10.5}, "Bi 6p": {"electrons_per_atom": 5.0, "centre_eV": -2.07, "lower_mark_eV": -3.0, "upper_mark_eV": -2.0}, "S 3p": {"electrons_per_atom": 5.4, "centre_eV": -4.02, "lower_mark_eV": -4.3, "upper_mark_eV": -3.9}, "I 5p": {"electrons_per_atom": 5.7, "centre_eV": -5.5, "lower_mark_eV": -5.9, "upper_mark_eV": -5.0}}, "states_at_the_fermi_level_per_eV_per_atom": 0.38, "mean_states_per_eV_per_atom_in_ranges_from_the_fermi_level": {"−1.5 to 0 eV": 0.11, "−0.3 to 0 eV": 0.31, "0 to 0.3 eV": 0.49, "0 to 1.5 eV": 0.69}, "shares_at_the_fermi_level_percent": {"Ba 5d": 90, "I 5p": 2, "Bi 6p": 1, "S 3p": 1, "the rest": 6}, "states_at_the_fermi_level_per_eV_per_atom_of_its_element": {"Ba 5d": 0.69, "Bi 6s": 0.001, "Bi 6p": 0.062, "S 3p": 0.023, "I 5p": 0.032}}, "structure": {"cell": {"a": 8.203, "b": 14.218, "c": 8.565, "beta": 108.72}, "sites": [["Ba", "4i", 0.2818, 0, 0.788], ["Ba", "8j", 0.2483, 0.1758, 0.2165], ["Bi", "2a", 0, 0, 0], ["S", "4g", 0, 0.3324, 0], ["I", "2d", 0, 0.5, 0.5], ["I", "4h", 0, 0.1591, 0.5]], "relaxed_in": "r²SCAN+rVV10", "starting_structure": "a calculated one from the Alexandria database"}, "ground_state": {"method": "r²SCAN+rVV10", "program": "our DFT code", "energy_above_hull_meV_per_atom": 8, "magnetic_order": "none"}, "notes_on_the_results": {"notes": ["Within 1.5 eV of the Fermi level the density of states, per eV and atom and averaged over about 0.1 eV, is highest (0.94) at the upper end of that range. Unaveraged, it is under 0.002, as in a gap or a very light band, from about −1.84 to −0.79 eV."]}, "run_times": {"this_property": ["Our DFT code, r²SCAN+rVV10 single point with density of states, 2 runs (12 atoms, 5×5×5 k-mesh, 800-point k-mesh for the density of states): 39 to 41 s each on 16 vCPUs (AMD EPYC).", "Of these, the runs added for the analysis of the shells (methods run: r²SCAN+rVV10) used 11 vCPU-minutes.", "Of these, the runs added for the analysis of the Fermi level (methods run: r²SCAN+rVV10) used 10 vCPU-minutes.", "A calculation may also rest on runs that weren't added for it."]}}